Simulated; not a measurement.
{"formula": "Rb2GeCl4F2", "space_group": "C2/m", "property": "effective masses", "method": {"name": "r²SCAN+rVV10 without spin–orbit coupling or phonons, as the bare bands' conductivity masses, averaged over each edge's carriers at 300 K", "program": "The DFT code and BoltzTraP2 26.3.1", "known_error": "In our tests against HSE06 with spin–orbit coupling, r²SCAN's mean masses were 8% off for the electrons of 12 semiconductors and 13% off for the holes of nine, which were mostly too light."}, "notes": ["A carrier's mass is the harmonic mean over directions.", "The distance to the next band is the least at one k-point, among the states within 0.1 eV of the edge.", "The remaining notes are on the crystal's structure and ground state.", "The gap of a halide in r²SCAN+rVV10 is typically 25 to 35% too narrow, by our tests."], "values": {"electron_mass_mₑ": 0.75, "electron_masses_by_direction_mₑ": {"along b": 0.57, "along c": 0.65, "normal to the bc plane": 1.4}, "electron_density_of_states_mass_mₑ": 0.77, "effective_density_of_conduction_states_at_300_K_per_cm3": 1.7e+19, "conduction_bottom_at": "Γ", "distance_to_the_next_conduction_band_eV": 3.24, "hole_mass_mₑ": 1.7, "hole_masses_by_direction_mₑ": {"along b": 0.93, "along c": 1.4, "normal to the bc plane": 42}, "hole_density_of_states_mass_mₑ": 2.9, "effective_density_of_valence_states_at_300_K_per_cm3": 1.2e+20, "valence_top_at": "Γ", "distance_to_the_next_valence_band_eV": 0.47}, "structure": {"cell": {"a": 11.521, "b": 6.83, "c": 6.88, "beta": 126.59}, "sites": [["Rb", "4i", 0.2493, 0, 0.7103], ["Ge", "2a", 0, 0, 0], ["Cl", "8j", 0.0254, 0.2381, 0.7905], ["F", "4i", 0.1922, 0, 0.2336]], "relaxed_in": "r²SCAN+rVV10", "starting_structure": "a calculated one from the Alexandria database"}, "ground_state": {"method": "r²SCAN+rVV10", "program": "dft", "energy_above_hull_meV_per_atom": 33, "magnetic_order": "none"}, "run_times": {"this_property": ["r²SCAN+rVV10 single point with band energies, 5 runs (9 atoms, 48 k-points): from 7 s (bands at 68 k-points) to 11 s (bands at 320 k-points) on 16 vCPUs (Intel Xeon), summing to 43 s.", "BoltzTraP2, band interpolation and Boltzmann transport (9 atoms, 2 bands, 561 irreducible k-points): 4 s on 4 vCPUs (Intel Xeon).", "Together these used 12 vCPU-minutes."]}}